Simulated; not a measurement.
{"material": "amorphous Mg₀.₈Zn₀.₂O₀.₇₃N₀.₁₈ on GaN", "family": "amorphous insulators on GaN and silicon carbide", "design": {"channel": "GaN", "host": "Mg", "guest": "Zn", "share": 0.2, "nitrogen": 0.2}, "what": "one periodic stack of amorphous Mg₀.₈Zn₀.₂O₀.₇₃N₀.₁₈ and GaN(0001), with two interfaces", "formula": "Ga120Mg63Zn16H18N136O64", "method": "Quenched from the melt with the learned potential PET-MAD, and partly relaxed in r²SCAN with the channel's inner planes held. The barriers use this stack's line-up, HSE06 edges for the channel, and dielectric-dependent PBE0 edges for the vibrating glass. The channel is two mirrored halves, whose backs are capped with hydrogen and face each other across a gap.", "check_against_measurements": {"summary": "Barriers for holes were compared with 18 photoemission values from three groups, mostly of simple oxides on GaN. A change of insulator within one group's values was 0.63 eV off, against 1.03 eV for predicting no change, but among the metal oxides alone it was hardly better than predicting no change. Barriers for electrons failed the same check (1.6 eV off, no better than no change), and oxynitrides, the interface's own dipole and the other properties are unchecked.", "properties": {"barrier for holes": {"bar": "missed, with an error in a change of 0.63 eV, where 0.5 was allowed and predicting no change gives 1.03", "least_change_taken_as_resolved": "0.65 eV"}}, "failed": {"barrier for electrons": "an error in a change of 1.63 eV, against a bar of 0.50 and 1.60 for predicting no change"}}, "caveats": ["The hybrid's gaps of these glasses can miss those of real films by about 2 eV either way. Silica's is 9.9 eV against a measured 8.9 (Afanas'ev and Stesmans, 2000), and MgO's barriers on GaN are 2.3 eV for holes and 0.1 for electrons, against a measured 1.2 and 2.8 (Supardan and colleagues, 2019)."], "why_null": "On GaN, this method put the conduction edge about 3 eV too low for MgO, and 1.5 eV too high for an oxide of Al and Ti, so it gives no barrier for electrons for insulators like those.", "caution": "Some of these results are doubtful; see the notes after them.", "against_photoemission": "This very pair wasn't compared. In the check's MgO on GaN, the insulator's conduction edge over the channel's valence edge is 2.91 eV below one group's measured value, and the barrier for holes is 1.12 eV above one group's measured value. Nitrogen moves the valence edge, and this design may miss by another amount.", "quench_ps": 13.8, "barriers_ev": {"electrons": null, "holes": 0.163}, "r2scan_gap_at_one_k_point_ev": 1.555, "largest_force_left_ev_angstrom": 0.066, "structure_from_learned_potential": {"lattice_angstrom": [[9.567, 5.524, 0.0], [-9.567, 5.524, 0.0], [0.0, 0.0, 48.698]], "sites_fractional": [["Ga", 0.9995, 0.5001, 0.5774], ["Ga", 0.1681, 0.8348, 0.5759], ["Ga", 0.0031, 0.0002, 0.5766], ["Ga", 0.1679, 0.3325, 0.5735], ["Ga", 0.331, 0.6627, 0.5748], ["Ga", 0.3335, 0.1648, 0.5755], ["Ga", 0.5022, 0.4995, 0.5754], ["Ga", 0.6678, 0.8332, 0.5809], ["Ga", 0.5039, 0.003, 0.5736], ["Ga", 0.6704, 0.3351, 0.5777], ["Ga", 0.8351, 0.6673, 0.5754], ["Ga", 0.8364, 0.1694, 0.5765], ["N", 0.165, 0.6658, 0.5631], ["N", 0.3343, 0.9996, 0.5622], ["N", 0.1674, 0.1648, 0.5623], ["N", 0.3359, 0.4992, 0.562], ["N", 0.5021, 0.8317, 0.5636], ["N", 0.5027, 0.332, 0.5634], ["N", 0.668, 0.6696, 0.5637], ["N", 0.8334, 0.999, 0.5646], ["N", 0.6716, 0.1712, 0.5628], ["N", 0.8341, 0.4996, 0.5633], ["N", 0.0015, 0.8343, 0.5628], ["N", 0.0011, 0.3355, 0.5628], ["Ga", 0.166, 0.6663, 0.5229], ["Ga", 0.333, 0.9997, 0.5224], ["Ga", 0.1665, 0.1657, 0.5224], ["Ga", 0.3341, 0.5001, 0.5222], ["Ga", 0.5013, 0.8328, 0.5233], ["Ga", 0.5008, 0.3331, 0.5231], ["Ga", 0.667, 0.668, 0.5234], ["Ga", 0.8326, 0.9991, 0.5238], ["Ga", 0.6679, 0.1682, 0.5228], ["Ga", 0.8334, 0.4996, 0.5231], ["Ga", 0.0002, 0.8336, 0.5228], ["Ga", 0.9995, 0.3338, 0.5228], ["N", 0.0, 0.5, 0.5097], ["N", 0.1667, 0.8333, 0.5097], ["N", 0.0, 0.0, 0.5097], ["N", 0.1667, 0.3333, 0.5097], ["N", 0.3333, 0.6667, 0.5097], ["N", 0.3333, 0.1667, 0.5097], ["N", 0.5, 0.5, 0.5097], ["N", 0.6667, 0.8333, 0.5097], ["N", 0.5, 0.0, 0.5097], ["N", 0.6667, 0.3333, 0.5097], ["N", 0.8333, 0.6667, 0.5097], ["N", 0.8333, 0.1667, 0.5097], ["Ga", 0.0, 0.5, 0.4695], ["Ga", 0.1667, 0.8333, 0.4695], ["Ga", 0.0, 0.0, 0.4695], ["Ga", 0.1667, 0.3333, 0.4695], ["Ga", 0.3333, 0.6667, 0.4695], ["Ga", 0.3333, 0.1667, 0.4695], ["Ga", 0.5, 0.5, 0.4695], ["Ga", 0.6667, 0.8333, 0.4695], ["Ga", 0.5, 0.0, 0.4695], ["Ga", 0.6667, 0.3333, 0.4695], ["Ga", 0.8333, 0.6667, 0.4695], ["Ga", 0.8333, 0.1667, 0.4695], ["N", 0.1667, 0.6667, 0.4563], ["N", 0.3333, 1.0, 0.4563], ["N", 0.1667, 0.1667, 0.4563], ["N", 0.3333, 0.5, 0.4563], ["N", 0.5, 0.8333, 0.4563], ["N", 0.5, 0.3333, 0.4563], ["N", 0.6667, 0.6667, 0.4563], ["N", 0.8333, 1.0, 0.4563], ["N", 0.6667, 0.1667, 0.4563], ["N", 0.8333, 0.5, 0.4563], ["N", 0.0, 0.8333, 0.4563], ["N", 1.0, 0.3333, 0.4563], ["Ga", 0.1667, 0.6667, 0.4162], ["Ga", 0.3333, 1.0, 0.4162], ["Ga", 0.1667, 0.1667, 0.4162], ["Ga", 0.3333, 0.5, 0.4162], ["Ga", 0.5, 0.8333, 0.4162], ["Ga", 0.5, 0.3333, 0.4162], ["Ga", 0.6667, 0.6667, 0.4162], ["Ga", 0.8333, 1.0, 0.4162], ["Ga", 0.6667, 0.1667, 0.4162], ["Ga", 0.8333, 0.5, 0.4162], ["Ga", 0.0, 0.8333, 0.4162], ["Ga", 1.0, 0.3333, 0.4162], ["N", 0.0, 0.5, 0.403], ["N", 0.1667, 0.8333, 0.403], ["N", 0.0, 0.0, 0.403], ["N", 0.1667, 0.3333, 0.403], ["N", 0.3333, 0.6667, 0.403], ["N", 0.3333, 0.1667, 0.403], ["N", 0.5, 0.5, 0.403], ["N", 0.6667, 0.8333, 0.403], ["N", 0.5, 0.0, 0.403], ["N", 0.6667, 0.3333, 0.403], ["N", 0.8333, 0.6667, 0.403], ["N", 0.8333, 0.1667, 0.403], ["Ga", 0.0, 0.5, 0.3628], ["Ga", 0.1667, 0.8333, 0.3628], ["Ga", 0.0, 0.0, 0.3628], ["Ga", 0.1667, 0.3333, 0.3628], ["Ga", 0.3333, 0.6667, 0.3628], ["Ga", 0.3333, 0.1667, 0.3628], ["Ga", 0.5, 0.5, 0.3628], ["Ga", 0.6667, 0.8333, 0.3628], ["Ga", 0.5, 0.0, 0.3628], ["Ga", 0.6667, 0.3333, 0.3628], ["Ga", 0.8333, 0.6667, 0.3628], ["Ga", 0.8333, 0.1667, 0.3628], ["N", 0.1667, 0.6667, 0.3497], ["N", 0.3333, 1.0, 0.3497], ["N", 0.1667, 0.1667, 0.3497], ["N", 0.3333, 0.5, 0.3497], ["N", 0.5, 0.8333, 0.3497], ["N", 0.5, 0.3333, 0.3497], ["N", 0.6667, 0.6667, 0.3497], ["N", 0.8333, 1.0, 0.3497], ["N", 0.6667, 0.1667, 0.3497], ["N", 0.8333, 0.5, 0.3497], ["N", 0.0, 0.8333, 0.3497], ["N", 1.0, 0.3333, 0.3497], ["H", 0.3333, 1.0, 0.3287], ["H", 0.1667, 0.1667, 0.3287], ["H", 0.3333, 0.5, 0.3287], ["H", 0.5, 0.8333, 0.3287], ["H", 0.6667, 0.6667, 0.3287], ["H", 0.6667, 0.1667, 0.3287], ["H", 0.8333, 0.5, 0.3287], ["H", 0.0, 0.8333, 0.3287], ["H", 1.0, 0.3333, 0.3287], ["Ga", 0.9976, 0.5023, 0.0007], ["Ga", 0.1632, 0.8365, 0.9973], ["Ga", 0.9962, 0.9989, 0.9996], ["Ga", 0.1633, 0.3348, 0.9988], ["Ga", 0.3248, 0.6682, 0.0001], ["Ga", 0.3347, 0.1693, 0.0006], ["Ga", 0.4968, 0.4995, 0.0016], ["Ga", 0.6634, 0.8301, 0.0012], ["Ga", 0.4995, 0.9989, 0.9997], ["Ga", 0.6668, 0.3312, 0.0005], ["Ga", 0.8274, 0.6629, 0.0009], ["Ga", 0.8291, 0.1621, 0.0001], ["N", 0.1617, 0.6702, 0.0133], ["N", 0.3327, 0.0008, 0.0125], ["N", 0.1652, 0.1684, 0.0119], ["N", 0.3277, 0.5005, 0.0126], ["N", 0.4956, 0.8313, 0.013], ["N", 0.5003, 0.3336, 0.0135], ["N", 0.6626, 0.6646, 0.0143], ["N", 0.8307, 0.998, 0.0135], ["N", 0.6646, 0.164, 0.0133], ["N", 0.8304, 0.498, 0.0138], ["N", 0.9963, 0.8328, 0.0127], ["N", 0.9969, 0.3322, 0.0124], ["Ga", 0.1661, 0.6678, 0.0532], ["Ga", 0.333, 0.9994, 0.0529], ["Ga", 0.1664, 0.167, 0.0529], ["Ga", 0.3322, 0.5001, 0.0532], ["Ga", 0.4994, 0.8332, 0.0533], ["Ga", 0.5003, 0.3332, 0.0536], ["Ga", 0.6666, 0.6666, 0.0539], ["Ga", 0.8334, 0.9998, 0.0535], ["Ga", 0.6664, 0.1662, 0.0534], ["Ga", 0.8331, 0.4998, 0.0536], ["Ga", 0.0002, 0.8333, 0.0529], ["Ga", 0.9998, 0.3333, 0.053], ["N", 0.0, 0.5, 0.0665], ["N", 0.1667, 0.8333, 0.0665], ["N", 0.0, 0.0, 0.0665], ["N", 0.1667, 0.3333, 0.0665], ["N", 0.3333, 0.6667, 0.0665], ["N", 0.3333, 0.1667, 0.0665], ["N", 0.5, 0.5, 0.0665], ["N", 0.6667, 0.8333, 0.0665], ["N", 0.5, 0.0, 0.0665], ["N", 0.6667, 0.3333, 0.0665], ["N", 0.8333, 0.6667, 0.0665], ["N", 0.8333, 0.1667, 0.0665], ["Ga", 0.0, 0.5, 0.1067], ["Ga", 0.1667, 0.8333, 0.1067], ["Ga", 0.0, 0.0, 0.1067], ["Ga", 0.1667, 0.3333, 0.1067], ["Ga", 0.3333, 0.6667, 0.1067], ["Ga", 0.3333, 0.1667, 0.1067], ["Ga", 0.5, 0.5, 0.1067], ["Ga", 0.6667, 0.8333, 0.1067], ["Ga", 0.5, 0.0, 0.1067], ["Ga", 0.6667, 0.3333, 0.1067], ["Ga", 0.8333, 0.6667, 0.1067], ["Ga", 0.8333, 0.1667, 0.1067], ["N", 0.1667, 0.6667, 0.1198], ["N", 0.3333, 1.0, 0.1198], ["N", 0.1667, 0.1667, 0.1198], ["N", 0.3333, 0.5, 0.1198], ["N", 0.5, 0.8333, 0.1198], ["N", 0.5, 0.3333, 0.1198], ["N", 0.6667, 0.6667, 0.1198], ["N", 0.8333, 1.0, 0.1198], ["N", 0.6667, 0.1667, 0.1198], ["N", 0.8333, 0.5, 0.1198], ["N", 0.0, 0.8333, 0.1198], ["N", 1.0, 0.3333, 0.1198], ["Ga", 0.1667, 0.6667, 0.16], ["Ga", 0.3333, 1.0, 0.16], ["Ga", 0.1667, 0.1667, 0.16], ["Ga", 0.3333, 0.5, 0.16], ["Ga", 0.5, 0.8333, 0.16], ["Ga", 0.5, 0.3333, 0.16], ["Ga", 0.6667, 0.6667, 0.16], ["Ga", 0.8333, 1.0, 0.16], ["Ga", 0.6667, 0.1667, 0.16], ["Ga", 0.8333, 0.5, 0.16], ["Ga", 0.0, 0.8333, 0.16], ["Ga", 1.0, 0.3333, 0.16], ["N", 0.0, 0.5, 0.1731], ["N", 0.1667, 0.8333, 0.1731], ["N", 0.0, 0.0, 0.1731], ["N", 0.1667, 0.3333, 0.1731], ["N", 0.3333, 0.6667, 0.1731], ["N", 0.3333, 0.1667, 0.1731], ["N", 0.5, 0.5, 0.1731], ["N", 0.6667, 0.8333, 0.1731], ["N", 0.5, 0.0, 0.1731], ["N", 0.6667, 0.3333, 0.1731], ["N", 0.8333, 0.6667, 0.1731], ["N", 0.8333, 0.1667, 0.1731], ["Ga", 0.0, 0.5, 0.2133], ["Ga", 0.1667, 0.8333, 0.2133], ["Ga", 0.0, 0.0, 0.2133], ["Ga", 0.1667, 0.3333, 0.2133], ["Ga", 0.3333, 0.6667, 0.2133], ["Ga", 0.3333, 0.1667, 0.2133], ["Ga", 0.5, 0.5, 0.2133], ["Ga", 0.6667, 0.8333, 0.2133], ["Ga", 0.5, 0.0, 0.2133], ["Ga", 0.6667, 0.3333, 0.2133], ["Ga", 0.8333, 0.6667, 0.2133], ["Ga", 0.8333, 0.1667, 0.2133], ["N", 0.1667, 0.6667, 0.2265], ["N", 0.3333, 1.0, 0.2265], ["N", 0.1667, 0.1667, 0.2265], ["N", 0.3333, 0.5, 0.2265], ["N", 0.5, 0.8333, 0.2265], ["N", 0.5, 0.3333, 0.2265], ["N", 0.6667, 0.6667, 0.2265], ["N", 0.8333, 1.0, 0.2265], ["N", 0.6667, 0.1667, 0.2265], ["N", 0.8333, 0.5, 0.2265], ["N", 0.0, 0.8333, 0.2265], ["N", 1.0, 0.3333, 0.2265], ["H", 0.3333, 1.0, 0.2474], ["H", 0.1667, 0.1667, 0.2474], ["H", 0.3333, 0.5, 0.2474], ["H", 0.5, 0.8333, 0.2474], ["H", 0.6667, 0.6667, 0.2474], ["H", 0.6667, 0.1667, 0.2474], ["H", 0.8333, 0.5, 0.2474], ["H", 0.0, 0.8333, 0.2474], ["H", 1.0, 0.3333, 0.2474], ["Zn", 0.1059, 0.2385, 0.8867], ["O", 0.5369, 0.0015, 0.8042], ["O", 0.6699, 0.6768, 0.8717], ["Mg", 0.3473, 0.997, 0.6302], ["Mg", 0.717, 0.3439, 0.721], ["Mg", 0.4008, 0.8004, 0.7265], ["O", 0.0714, 0.7748, 0.7333], ["O", 0.8385, 0.8376, 0.9171], ["O", 0.8621, 0.8626, 0.6626], ["N", 0.5043, 0.8327, 0.8617], ["O", 0.6423, 0.4914, 0.9176], ["Zn", 0.5189, 0.3466, 0.9471], ["Mg", 0.0046, 0.0189, 0.6839], ["Mg", 0.8145, 0.1783, 0.8891], ["O", 0.733, 0.9312, 0.7673], ["Mg", 0.5229, 0.6706, 0.843], ["Mg", 0.1483, 0.4752, 0.8481], ["O", 0.8124, 0.6506, 0.9632], ["Zn", 0.6747, 0.8606, 0.6659], ["O", 0.1708, 0.3314, 0.6113], ["O", 0.6754, 0.3378, 0.6168], ["Mg", 0.8845, 0.6865, 0.7505], ["Mg", 0.6409, 0.8201, 0.8935], ["O", 0.6408, 0.3321, 0.8128], ["Mg", 0.3053, 0.4995, 0.7354], ["Mg", 0.4978, 0.5125, 0.8898], ["N", 0.0087, 0.6771, 0.665], ["N", 0.1601, 0.8483, 0.9583], ["N", 0.3341, 0.0228, 0.7691], ["Mg", 0.3389, 0.5189, 0.9466], ["O", 0.4747, 0.343, 0.8677], ["O", 0.1734, 0.014, 0.6964], ["O", 0.6772, 0.5368, 0.6625], ["O", 0.4877, 0.4942, 0.9637], ["O", 0.5098, 0.0089, 0.6113], ["Mg", 0.1254, 0.6375, 0.7465], ["Mg", 0.1517, 0.9582, 0.792], ["N", 0.6992, 0.4882, 0.754], ["O", 0.6579, 0.8215, 0.9633], ["Zn", 0.6373, 0.3352, 0.8917], ["O", 0.1604, 0.3385, 0.9586], ["O", 0.9732, 0.5248, 0.7732], ["Mg", 0.7591, 0.372, 0.7781], ["Mg", 0.9953, 0.824, 0.6324], ["Mg", 0.9592, 0.4776, 0.8865], ["O", 0.6707, 0.3241, 0.9622], ["Zn", 0.2955, 0.5302, 0.7877], ["Mg", 0.2254, 0.242, 0.7869], ["Mg", 0.8385, 0.5167, 0.6358], ["Zn", 0.482, 0.1015, 0.7439], ["Zn", 0.3544, 0.6679, 0.8891], ["Mg", 0.6493, 0.654, 0.9433], ["Zn", 0.3746, 0.1232, 0.6901], ["Mg", 0.1781, 0.1811, 0.6305], ["O", 0.0285, 0.1849, 0.6604], ["N", 0.3198, 0.6743, 0.7619], ["Zn", 0.1706, 0.9847, 0.8458], ["N", 0.2576, 0.1382, 0.8203], ["O", 0.2099, 0.8154, 0.8142], ["Mg", 0.8669, 0.1874, 0.688], ["Mg", 0.8429, 0.6917, 0.6825], ["O", 0.9478, 0.792, 0.7891], ["O", 0.2105, 0.6575, 0.7079], ["Mg", 0.0374, 0.5226, 0.6856], ["O", 0.3537, 0.5054, 0.8595], ["Mg", 0.3154, 0.327, 0.8413], ["O", 0.5143, 0.2835, 0.7116], ["O", 0.3104, 0.6691, 0.9615], ["O", 0.8455, 0.1818, 0.6148], ["Mg", 0.3302, 0.487, 0.6284], ["Mg", 0.8201, 0.7928, 0.844], ["O", 0.1686, 0.8406, 0.6141], ["Mg", 0.5205, 0.0178, 0.8824], ["O", 0.3285, 0.1564, 0.6137], ["N", 0.5287, 0.7957, 0.6943], ["Mg", 0.6699, 0.6515, 0.6299], ["Zn", 0.0955, 0.7511, 0.8799], ["N", 0.6622, 0.831, 0.6212], ["O", 0.5032, 0.994, 0.9606], ["O", 0.3288, 0.9814, 0.8693], ["O", 0.8262, 0.1536, 0.9619], ["N", 0.997, 0.2859, 0.8672], ["O", 0.3437, 0.1813, 0.9613], ["O", 0.7933, 0.7473, 0.7195], ["Mg", 0.6656, 0.1597, 0.94], ["O", 0.1088, 0.0839, 0.7612], ["Mg", 0.496, 0.3995, 0.7409], ["Mg", 0.5084, 0.4184, 0.6837], ["Mg", 0.8128, 0.9797, 0.9438], ["Zn", 0.0711, 0.1862, 0.7358], ["Zn", 0.0201, 0.408, 0.7968], ["Mg", 0.1683, 0.1655, 0.9461], ["O", 0.35, 0.8324, 0.6547], ["O", 0.8223, 0.9651, 0.829], ["O", 0.1414, 0.3534, 0.7171], ["N", 0.4762, 0.6556, 0.9169], ["N", 0.0007, 0.838, 0.8642], ["Mg", 0.1851, 0.9819, 0.738], ["Mg", 0.4925, 0.316, 0.6315], ["O", 0.1834, 0.4972, 0.6598], ["O", 0.9931, 0.0041, 0.9611], ["O", 0.6832, 0.1513, 0.8601], ["N", 0.1788, 0.1453, 0.9047], ["Mg", 0.1613, 0.6756, 0.6334], ["O", 0.6812, 0.2067, 0.7515], ["Mg", 0.3564, 0.154, 0.8877], ["N", 0.1749, 0.635, 0.8776], ["O", 0.8614, 0.3586, 0.695], ["Mg", 0.0227, 0.3427, 0.6304], ["O", 0.5002, 0.4921, 0.6136], ["Zn", 0.6499, 0.5516, 0.7851], ["Mg", 0.5114, 0.9797, 0.6783], ["O", 0.3224, 0.6514, 0.613], ["O", 0.8411, 0.2268, 0.8043], ["Mg", 0.333, 0.6749, 0.6769], ["O", 0.0153, 0.0043, 0.6152], ["Zn", 0.6006, 0.6894, 0.7113], ["Mg", 0.7965, 0.8488, 0.7942], ["Mg", 0.1583, 0.81, 0.6947], ["Mg", 0.0072, 0.9583, 0.8951], ["O", 0.7831, 0.468, 0.8683], ["O", 0.5169, 0.1599, 0.911], ["Mg", 0.4954, 0.8168, 0.9456], ["Mg", 0.9596, 0.176, 0.8283], ["Mg", 0.8103, 0.6467, 0.893], ["Zn", 0.7977, 0.916, 0.7337], ["O", 0.4512, 0.5023, 0.712], ["Mg", 0.9753, 0.3297, 0.9475], ["N", 0.1697, 0.3716, 0.8109], ["Mg", 0.1369, 0.6705, 0.9431], ["Zn", 0.3372, 0.004, 0.9496], ["O", 0.4833, 0.1383, 0.6578], ["O", 0.9654, 0.6421, 0.9153], ["Mg", 0.7904, 0.3222, 0.8362], ["O", 0.9968, 0.4987, 0.6161], ["N", 0.6562, 0.6454, 0.8166], ["Mg", 0.7025, 0.0828, 0.7786], ["O", 0.3442, 0.3364, 0.6582], ["O", 0.7077, 0.0618, 0.6639], ["O", 0.9944, 0.5015, 0.9625], ["Mg", 0.8261, 0.4932, 0.9425], ["O", 0.9109, 0.0703, 0.7117], ["Mg", 0.6656, 0.1613, 0.6324], ["Mg", 0.3597, 0.8588, 0.7863], ["Mg", 0.4787, 0.8303, 0.6242], ["Mg", 0.3143, 0.8176, 0.8482], ["Mg", 0.6459, 0.9897, 0.8351], ["Mg", 0.9685, 0.8159, 0.9463], ["Mg", 0.8568, 0.0206, 0.6314], ["Mg", 0.0166, 0.6601, 0.8072], ["O", 0.8497, 0.3299, 0.9166], ["Mg", 0.4568, 0.1397, 0.8058], ["O", 0.6918, 0.0065, 0.9127], ["O", 0.4004, 0.9682, 0.7112], ["O", 0.3575, 0.4049, 0.7652], ["O", 0.838, 0.6669, 0.6133], ["Mg", 0.1951, 0.3441, 0.6797], ["O", 0.9849, 0.4966, 0.8302], ["Mg", 0.6406, 0.4669, 0.8406]]}, "structure_after_r2scan": {"lattice_angstrom": [[9.567, 5.524, 0.0], [-9.567, 5.524, 0.0], [0.0, 0.0, 48.698]], "sites_fractional": [["Ga", 0.0001, 0.5008, 0.5774], ["Ga", 0.1684, 0.8352, 0.5761], ["Ga", 0.0038, 0.0008, 0.5767], ["Ga", 0.1684, 0.3331, 0.5736], ["Ga", 0.3317, 0.6633, 0.5748], ["Ga", 0.334, 0.1652, 0.5758], ["Ga", 0.5022, 0.4995, 0.5754], ["Ga", 0.6685, 0.8336, 0.5808], ["Ga", 0.5042, 0.0034, 0.5737], ["Ga", 0.6709, 0.3356, 0.5779], ["Ga", 0.8359, 0.6678, 0.5754], ["Ga", 0.8368, 0.1699, 0.5766], ["N", 0.1657, 0.6666, 0.5632], ["N", 0.3346, 0.0001, 0.5623], ["N", 0.1683, 0.1656, 0.5623], ["N", 0.3362, 0.4997, 0.562], ["N", 0.5025, 0.8324, 0.5636], ["N", 0.5031, 0.3322, 0.5634], ["N", 0.6686, 0.6694, 0.5637], ["N", 0.8343, 0.9999, 0.5646], ["N", 0.672, 0.1716, 0.5629], ["N", 0.8347, 0.5, 0.5633], ["N", 0.0022, 0.8349, 0.5628], ["N", 0.0017, 0.3361, 0.5628], ["Ga", 0.166, 0.6665, 0.5231], ["Ga", 0.333, 0.9998, 0.5226], ["Ga", 0.1667, 0.1659, 0.5226], ["Ga", 0.3341, 0.5002, 0.5223], ["Ga", 0.5013, 0.8329, 0.5233], ["Ga", 0.5009, 0.3331, 0.5232], ["Ga", 0.667, 0.6681, 0.5235], ["Ga", 0.8328, 0.9993, 0.5239], ["Ga", 0.6681, 0.1683, 0.5229], ["Ga", 0.8334, 0.4996, 0.5232], ["Ga", 0.0004, 0.8338, 0.5229], ["Ga", 0.9996, 0.3339, 0.5229], ["N", 0.0, 0.5, 0.5097], ["N", 0.1667, 0.8333, 0.5097], ["N", 0.0, 0.0, 0.5097], ["N", 0.1667, 0.3333, 0.5097], ["N", 0.3333, 0.6667, 0.5097], ["N", 0.3333, 0.1667, 0.5097], ["N", 0.5, 0.5, 0.5097], ["N", 0.6667, 0.8333, 0.5097], ["N", 0.5, 0.0, 0.5097], ["N", 0.6667, 0.3333, 0.5097], ["N", 0.8333, 0.6667, 0.5097], ["N", 0.8333, 0.1667, 0.5097], ["Ga", 0.0, 0.5, 0.4695], ["Ga", 0.1667, 0.8333, 0.4695], ["Ga", 0.0, 0.0, 0.4695], ["Ga", 0.1667, 0.3333, 0.4695], ["Ga", 0.3333, 0.6667, 0.4695], ["Ga", 0.3333, 0.1667, 0.4695], ["Ga", 0.5, 0.5, 0.4695], ["Ga", 0.6667, 0.8333, 0.4695], ["Ga", 0.5, 0.0, 0.4695], ["Ga", 0.6667, 0.3333, 0.4695], ["Ga", 0.8333, 0.6667, 0.4695], ["Ga", 0.8333, 0.1667, 0.4695], ["N", 0.1667, 0.6667, 0.4563], ["N", 0.3333, 1.0, 0.4563], ["N", 0.1667, 0.1667, 0.4563], ["N", 0.3333, 0.5, 0.4563], ["N", 0.5, 0.8333, 0.4563], ["N", 0.5, 0.3333, 0.4563], ["N", 0.6667, 0.6667, 0.4563], ["N", 0.8333, 1.0, 0.4563], ["N", 0.6667, 0.1667, 0.4563], ["N", 0.8333, 0.5, 0.4563], ["N", 0.0, 0.8333, 0.4563], ["N", 1.0, 0.3333, 0.4563], ["Ga", 0.1667, 0.6667, 0.4162], ["Ga", 0.3333, 1.0, 0.4162], ["Ga", 0.1667, 0.1667, 0.4162], ["Ga", 0.3333, 0.5, 0.4162], ["Ga", 0.5, 0.8333, 0.4162], ["Ga", 0.5, 0.3333, 0.4162], ["Ga", 0.6667, 0.6667, 0.4162], ["Ga", 0.8333, 1.0, 0.4162], ["Ga", 0.6667, 0.1667, 0.4162], ["Ga", 0.8333, 0.5, 0.4162], ["Ga", 0.0, 0.8333, 0.4162], ["Ga", 1.0, 0.3333, 0.4162], ["N", 0.0, 0.5, 0.403], ["N", 0.1667, 0.8333, 0.403], ["N", 0.0, 0.0, 0.403], ["N", 0.1667, 0.3333, 0.403], ["N", 0.3333, 0.6667, 0.403], ["N", 0.3333, 0.1667, 0.403], ["N", 0.5, 0.5, 0.403], ["N", 0.6667, 0.8333, 0.403], ["N", 0.5, 0.0, 0.403], ["N", 0.6667, 0.3333, 0.403], ["N", 0.8333, 0.6667, 0.403], ["N", 0.8333, 0.1667, 0.403], ["Ga", 0.0, 0.5, 0.3628], ["Ga", 0.1667, 0.8333, 0.3628], ["Ga", 0.0, 0.0, 0.3628], ["Ga", 0.1667, 0.3333, 0.3628], ["Ga", 0.3333, 0.6667, 0.3628], ["Ga", 0.3333, 0.1667, 0.3628], ["Ga", 0.5, 0.5, 0.3628], ["Ga", 0.6667, 0.8333, 0.3628], ["Ga", 0.5, 0.0, 0.3628], ["Ga", 0.6667, 0.3333, 0.3628], ["Ga", 0.8333, 0.6667, 0.3628], ["Ga", 0.8333, 0.1667, 0.3628], ["N", 0.1667, 0.6667, 0.3497], ["N", 0.3333, 1.0, 0.3497], ["N", 0.1667, 0.1667, 0.3497], ["N", 0.3333, 0.5, 0.3497], ["N", 0.5, 0.8333, 0.3497], ["N", 0.5, 0.3333, 0.3497], ["N", 0.6667, 0.6667, 0.3497], ["N", 0.8333, 1.0, 0.3497], ["N", 0.6667, 0.1667, 0.3497], ["N", 0.8333, 0.5, 0.3497], ["N", 0.0, 0.8333, 0.3497], ["N", 1.0, 0.3333, 0.3497], ["H", 0.3333, 1.0, 0.3287], ["H", 0.1667, 0.1667, 0.3287], ["H", 0.3333, 0.5, 0.3287], ["H", 0.5, 0.8333, 0.3287], ["H", 0.6667, 0.6667, 0.3287], ["H", 0.6667, 0.1667, 0.3287], ["H", 0.8333, 0.5, 0.3287], ["H", 0.0, 0.8333, 0.3287], ["H", 1.0, 0.3333, 0.3287], ["Ga", 0.9986, 0.5025, 0.0005], ["Ga", 0.165, 0.8371, 0.9969], ["Ga", 0.9968, 0.9986, 0.9997], ["Ga", 0.1643, 0.3348, 0.9988], ["Ga", 0.3259, 0.6681, 0.0], ["Ga", 0.3362, 0.1694, 0.0005], ["Ga", 0.4979, 0.4991, 0.0017], ["Ga", 0.6641, 0.8298, 0.0012], ["Ga", 0.5003, 0.9986, 0.9996], ["Ga", 0.6679, 0.3312, 0.0005], ["Ga", 0.8285, 0.6631, 0.0008], ["Ga", 0.8302, 0.1622, 0.9999], ["N", 0.1629, 0.6702, 0.0132], ["N", 0.334, 0.0011, 0.0125], ["N", 0.1664, 0.1684, 0.012], ["N", 0.3288, 0.5006, 0.0127], ["N", 0.4966, 0.8313, 0.0131], ["N", 0.5016, 0.3336, 0.0136], ["N", 0.6637, 0.6646, 0.0143], ["N", 0.8314, 0.998, 0.0135], ["N", 0.6656, 0.1638, 0.0133], ["N", 0.8315, 0.4982, 0.0138], ["N", 0.9977, 0.8329, 0.0127], ["N", 0.998, 0.3324, 0.0124], ["Ga", 0.1662, 0.6679, 0.053], ["Ga", 0.3331, 0.9994, 0.0528], ["Ga", 0.1665, 0.1671, 0.0528], ["Ga", 0.3322, 0.5002, 0.0531], ["Ga", 0.4994, 0.8332, 0.0532], ["Ga", 0.5005, 0.3332, 0.0535], ["Ga", 0.6668, 0.6666, 0.0538], ["Ga", 0.8334, 0.9999, 0.0534], ["Ga", 0.6664, 0.166, 0.0533], ["Ga", 0.8332, 0.4999, 0.0535], ["Ga", 0.0004, 0.8333, 0.0528], ["Ga", 0.9999, 0.3333, 0.0529], ["N", 0.0, 0.5, 0.0665], ["N", 0.1667, 0.8333, 0.0665], ["N", 0.0, 0.0, 0.0665], ["N", 0.1667, 0.3333, 0.0665], ["N", 0.3333, 0.6667, 0.0665], ["N", 0.3333, 0.1667, 0.0665], ["N", 0.5, 0.5, 0.0665], ["N", 0.6667, 0.8333, 0.0665], ["N", 0.5, 0.0, 0.0665], ["N", 0.6667, 0.3333, 0.0665], ["N", 0.8333, 0.6667, 0.0665], ["N", 0.8333, 0.1667, 0.0665], ["Ga", 0.0, 0.5, 0.1067], ["Ga", 0.1667, 0.8333, 0.1067], ["Ga", 0.0, 0.0, 0.1067], ["Ga", 0.1667, 0.3333, 0.1067], ["Ga", 0.3333, 0.6667, 0.1067], ["Ga", 0.3333, 0.1667, 0.1067], ["Ga", 0.5, 0.5, 0.1067], ["Ga", 0.6667, 0.8333, 0.1067], ["Ga", 0.5, 0.0, 0.1067], ["Ga", 0.6667, 0.3333, 0.1067], ["Ga", 0.8333, 0.6667, 0.1067], ["Ga", 0.8333, 0.1667, 0.1067], ["N", 0.1667, 0.6667, 0.1198], ["N", 0.3333, 1.0, 0.1198], ["N", 0.1667, 0.1667, 0.1198], ["N", 0.3333, 0.5, 0.1198], ["N", 0.5, 0.8333, 0.1198], ["N", 0.5, 0.3333, 0.1198], ["N", 0.6667, 0.6667, 0.1198], ["N", 0.8333, 1.0, 0.1198], ["N", 0.6667, 0.1667, 0.1198], ["N", 0.8333, 0.5, 0.1198], ["N", 0.0, 0.8333, 0.1198], ["N", 1.0, 0.3333, 0.1198], ["Ga", 0.1667, 0.6667, 0.16], ["Ga", 0.3333, 1.0, 0.16], ["Ga", 0.1667, 0.1667, 0.16], ["Ga", 0.3333, 0.5, 0.16], ["Ga", 0.5, 0.8333, 0.16], ["Ga", 0.5, 0.3333, 0.16], ["Ga", 0.6667, 0.6667, 0.16], ["Ga", 0.8333, 1.0, 0.16], ["Ga", 0.6667, 0.1667, 0.16], ["Ga", 0.8333, 0.5, 0.16], ["Ga", 0.0, 0.8333, 0.16], ["Ga", 1.0, 0.3333, 0.16], ["N", 0.0, 0.5, 0.1731], ["N", 0.1667, 0.8333, 0.1731], ["N", 0.0, 0.0, 0.1731], ["N", 0.1667, 0.3333, 0.1731], ["N", 0.3333, 0.6667, 0.1731], ["N", 0.3333, 0.1667, 0.1731], ["N", 0.5, 0.5, 0.1731], ["N", 0.6667, 0.8333, 0.1731], ["N", 0.5, 0.0, 0.1731], ["N", 0.6667, 0.3333, 0.1731], ["N", 0.8333, 0.6667, 0.1731], ["N", 0.8333, 0.1667, 0.1731], ["Ga", 0.0, 0.5, 0.2133], ["Ga", 0.1667, 0.8333, 0.2133], ["Ga", 0.0, 0.0, 0.2133], ["Ga", 0.1667, 0.3333, 0.2133], ["Ga", 0.3333, 0.6667, 0.2133], ["Ga", 0.3333, 0.1667, 0.2133], ["Ga", 0.5, 0.5, 0.2133], ["Ga", 0.6667, 0.8333, 0.2133], ["Ga", 0.5, 0.0, 0.2133], ["Ga", 0.6667, 0.3333, 0.2133], ["Ga", 0.8333, 0.6667, 0.2133], ["Ga", 0.8333, 0.1667, 0.2133], ["N", 0.1667, 0.6667, 0.2265], ["N", 0.3333, 1.0, 0.2265], ["N", 0.1667, 0.1667, 0.2265], ["N", 0.3333, 0.5, 0.2265], ["N", 0.5, 0.8333, 0.2265], ["N", 0.5, 0.3333, 0.2265], ["N", 0.6667, 0.6667, 0.2265], ["N", 0.8333, 1.0, 0.2265], ["N", 0.6667, 0.1667, 0.2265], ["N", 0.8333, 0.5, 0.2265], ["N", 0.0, 0.8333, 0.2265], ["N", 1.0, 0.3333, 0.2265], ["H", 0.3333, 1.0, 0.2474], ["H", 0.1667, 0.1667, 0.2474], ["H", 0.3333, 0.5, 0.2474], ["H", 0.5, 0.8333, 0.2474], ["H", 0.6667, 0.6667, 0.2474], ["H", 0.6667, 0.1667, 0.2474], ["H", 0.8333, 0.5, 0.2474], ["H", 0.0, 0.8333, 0.2474], ["H", 1.0, 0.3333, 0.2474], ["Zn", 0.1099, 0.2376, 0.888], ["O", 0.5413, 0.0012, 0.8048], ["O", 0.6716, 0.675, 0.8722], ["Mg", 0.3482, 0.9975, 0.6308], ["Mg", 0.7195, 0.3444, 0.7215], ["Mg", 0.4033, 0.801, 0.727], ["O", 0.0764, 0.7761, 0.7346], ["O", 0.8385, 0.8372, 0.9173], ["O", 0.8656, 0.8663, 0.6626], ["N", 0.5061, 0.8304, 0.8622], ["O", 0.6441, 0.4888, 0.918], ["Zn", 0.52, 0.3451, 0.947], ["Mg", 0.0076, 0.0204, 0.6846], ["Mg", 0.8168, 0.1784, 0.8896], ["O", 0.7388, 0.931, 0.7683], ["Mg", 0.5249, 0.6683, 0.8433], ["Mg", 0.1509, 0.4723, 0.8494], ["O", 0.8139, 0.6508, 0.9632], ["Zn", 0.6757, 0.8589, 0.6661], ["O", 0.1715, 0.3325, 0.6114], ["O", 0.6758, 0.3388, 0.6168], ["Mg", 0.889, 0.6896, 0.7511], ["Mg", 0.6424, 0.8182, 0.8937], ["O", 0.6445, 0.332, 0.8129], ["Mg", 0.3137, 0.5004, 0.7365], ["Mg", 0.5005, 0.5106, 0.8902], ["N", 0.0082, 0.6776, 0.665], ["N", 0.1628, 0.8492, 0.958], ["N", 0.3364, 0.0208, 0.7698], ["Mg", 0.3407, 0.5176, 0.9467], ["O", 0.476, 0.3395, 0.8684], ["O", 0.1763, 0.013, 0.6967], ["O", 0.6768, 0.5395, 0.6623], ["O", 0.4888, 0.4928, 0.9639], ["O", 0.51, 0.0091, 0.6113], ["Mg", 0.1297, 0.6373, 0.7476], ["Mg", 0.156, 0.953, 0.7932], ["N", 0.7084, 0.4889, 0.7541], ["O", 0.6588, 0.821, 0.9635], ["Zn", 0.6382, 0.3327, 0.8919], ["O", 0.1612, 0.3381, 0.9588], ["O", 0.9801, 0.5226, 0.7746], ["Mg", 0.7669, 0.3714, 0.7784], ["Mg", 0.9961, 0.8256, 0.6327], ["Mg", 0.9601, 0.4834, 0.8866], ["O", 0.672, 0.3231, 0.9625], ["Zn", 0.2996, 0.5281, 0.7886], ["Mg", 0.2292, 0.2389, 0.7875], ["Mg", 0.84, 0.5185, 0.636], ["Zn", 0.4876, 0.1007, 0.7454], ["Zn", 0.3566, 0.6648, 0.8897], ["Mg", 0.6503, 0.653, 0.9433], ["Zn", 0.3798, 0.1231, 0.6913], ["Mg", 0.1787, 0.182, 0.6308], ["O", 0.0289, 0.1856, 0.6604], ["N", 0.3259, 0.6732, 0.7623], ["Zn", 0.1707, 0.9833, 0.8466], ["N", 0.2608, 0.1351, 0.8211], ["O", 0.2137, 0.8112, 0.815], ["Mg", 0.8661, 0.1855, 0.6882], ["Mg", 0.8429, 0.6934, 0.6825], ["O", 0.952, 0.7901, 0.7902], ["O", 0.211, 0.6606, 0.7082], ["Mg", 0.0374, 0.5242, 0.686], ["O", 0.3564, 0.504, 0.8603], ["Mg", 0.3155, 0.3245, 0.8418], ["O", 0.5185, 0.2875, 0.7117], ["O", 0.3119, 0.6678, 0.9616], ["O", 0.8461, 0.1825, 0.6148], ["Mg", 0.331, 0.4879, 0.6288], ["Mg", 0.8226, 0.7896, 0.8446], ["O", 0.1696, 0.841, 0.6142], ["Mg", 0.522, 0.0133, 0.8835], ["O", 0.3299, 0.1581, 0.6139], ["N", 0.529, 0.7955, 0.694], ["Mg", 0.6697, 0.6515, 0.6296], ["Zn", 0.1062, 0.76, 0.8818], ["N", 0.6643, 0.8322, 0.6208], ["O", 0.5047, 0.9926, 0.9607], ["O", 0.3255, 0.9724, 0.8715], ["O", 0.8284, 0.1537, 0.9618], ["N", 0.9993, 0.2794, 0.8678], ["O", 0.3457, 0.1813, 0.9615], ["O", 0.8023, 0.7535, 0.7198], ["Mg", 0.666, 0.1586, 0.9402], ["O", 0.1098, 0.0845, 0.7612], ["Mg", 0.5042, 0.4033, 0.7417], ["Mg", 0.5096, 0.4223, 0.6844], ["Mg", 0.8132, 0.9786, 0.9438], ["Zn", 0.0781, 0.1931, 0.7364], ["Zn", 0.0263, 0.4063, 0.7981], ["Mg", 0.1693, 0.164, 0.9466], ["O", 0.3515, 0.8329, 0.6548], ["O", 0.8238, 0.9624, 0.83], ["O", 0.1502, 0.3588, 0.7173], ["N", 0.4803, 0.6537, 0.9175], ["N", 0.0022, 0.8359, 0.8649], ["Mg", 0.1889, 0.9838, 0.7389], ["Mg", 0.4937, 0.317, 0.6322], ["O", 0.1828, 0.4992, 0.6597], ["O", 0.9933, 0.0029, 0.9614], ["O", 0.6838, 0.151, 0.861], ["N", 0.1811, 0.141, 0.9055], ["Mg", 0.1627, 0.6758, 0.6338], ["O", 0.6873, 0.2056, 0.7516], ["Mg", 0.3578, 0.1505, 0.8883], ["N", 0.1763, 0.6342, 0.8785], ["O", 0.8623, 0.3577, 0.6949], ["Mg", 0.0227, 0.3435, 0.6305], ["O", 0.4998, 0.492, 0.6135], ["Zn", 0.6598, 0.5503, 0.7858], ["Mg", 0.5136, 0.9795, 0.6786], ["O", 0.3239, 0.6522, 0.6129], ["O", 0.8444, 0.2259, 0.8052], ["Mg", 0.3323, 0.6761, 0.6775], ["O", 0.0162, 0.006, 0.6151], ["Zn", 0.6093, 0.6991, 0.7122], ["Mg", 0.7976, 0.8445, 0.7952], ["Mg", 0.1558, 0.809, 0.6956], ["Mg", 0.0052, 0.9587, 0.8949], ["O", 0.7836, 0.4679, 0.8686], ["O", 0.5165, 0.1577, 0.9119], ["Mg", 0.4962, 0.8154, 0.9454], ["Mg", 0.9621, 0.1727, 0.829], ["Mg", 0.8129, 0.6467, 0.893], ["Zn", 0.8124, 0.9226, 0.7354], ["O", 0.4632, 0.5103, 0.7135], ["Mg", 0.9764, 0.33, 0.9471], ["N", 0.1739, 0.3682, 0.812], ["Mg", 0.1376, 0.6697, 0.9427], ["Zn", 0.3403, 0.0055, 0.9489], ["O", 0.4853, 0.1386, 0.658], ["O", 0.9658, 0.6418, 0.9158], ["Mg", 0.7919, 0.3206, 0.8366], ["O", 0.9981, 0.5, 0.6159], ["N", 0.6598, 0.6425, 0.8172], ["Mg", 0.7079, 0.0824, 0.7794], ["O", 0.3453, 0.3411, 0.6584], ["O", 0.7093, 0.0611, 0.6637], ["O", 0.9953, 0.5011, 0.9624], ["Mg", 0.8257, 0.4924, 0.9424], ["O", 0.9169, 0.0755, 0.7123], ["Mg", 0.6653, 0.1621, 0.6328], ["Mg", 0.3642, 0.8572, 0.787], ["Mg", 0.4802, 0.8308, 0.6245], ["Mg", 0.3153, 0.8132, 0.8491], ["Mg", 0.6481, 0.9887, 0.836], ["Mg", 0.9702, 0.8151, 0.946], ["Mg", 0.8577, 0.0214, 0.632], ["Mg", 0.0198, 0.6563, 0.8086], ["O", 0.8491, 0.33, 0.9166], ["Mg", 0.4601, 0.1384, 0.8063], ["O", 0.6898, 0.005, 0.913], ["O", 0.4076, 0.9717, 0.712], ["O", 0.3614, 0.402, 0.7658], ["O", 0.8393, 0.6682, 0.6133], ["Mg", 0.1938, 0.3458, 0.6796], ["O", 0.9875, 0.4932, 0.8317], ["Mg", 0.6414, 0.4645, 0.8409]]}, "definitions": "The barrier for holes is the channel's valence edge less the insulator's, and that for electrons is the insulator's conduction edge less the channel's. By our own rule, the glass's valence edge passes over one filled level for every 20 anions, which in oxides usually puts it 0.2 to 0.7 eV under the highest, and with nitrogen can put it further. Its conduction edge passes over up to as many empty levels that are spread over fewer than ten atoms.", "notes_on_the_results": {"known_limit": "Against 12 measured cases on GaN and SiC, ten of this method's conduction edges were within about 0.8 eV, as often high as low. MgO's was about 3 eV too low, and that of an oxide of Al and Ti 1.5 eV too high. So a change in the barrier for electrons between insulators was no better than predicting none. "}, "run_times": ["r²SCAN and HSE06 on the channel's crystal (4 atoms): 11 s on 16 vCPUs (Intel Xeon).", "melt, quench and vibrations of the glass with PET-MAD, 6 runs (143 atoms): 3,394 to 4,141 s each on 4 vCPUs (AMD EPYC).", "r²SCAN relaxation of the glass in the DFT code, 6 runs (143 atoms): 198 to 308 s each on 16 vCPUs (AMD EPYC, Intel Xeon).", "levels of the glass in the DFT code, once with HSE06 and twice with dielectric-dependent PBE0, 6 runs (143 atoms): 400 to 1,102 s each on 16 vCPUs (AMD EPYC, Intel Xeon).", "melt and quench of the insulator on the channel with PET-MAD, 10 runs (327 atoms): 713 to 2,535 s each on 16 vCPUs (AMD EPYC, Intel Xeon).", "r²SCAN relaxation of the stack in the DFT code, 10 runs (417 atoms): 331 to 1,284 s each on 16 vCPUs (AMD EPYC, Intel Xeon)."]}